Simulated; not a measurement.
{"formula": "Ba3InZr2O9", "space_group": "P-3m1", "property": "plasma frequency and Fermi velocity", "method": {"name": "r²SCAN", "program": "The DFT code and BoltzTraP2 26.3.1", "known_error": "In our tests on 28 metals, its plasma frequencies missed the measured ones by 13% in the median and were mostly too high, most of all in the magnets Fe and FeSn, at 1.7 and 2.6 times the measured."}, "notes": ["BoltzTraP2 interpolated the bands from 724 irreducible k-points. The sums over the Fermi surface are at 300 K, without spin–orbit coupling. The plasma frequency is Drude's, unscreened. All electrons are taken to have one mean free path λ, which isn't calculated. Correlations that make electrons heavier are left out.", "These are the figures of the magnetic order that is given, and can change much with that order.", "The remaining notes are on the crystal's structure and ground state.", "r²SCAN can give a metal moments that are too large, or that the real one lacks, and can choose the wrong order."], "caution": "The crystal's structure or ground state is in some doubt; see the notes after the results.", "structure": {"cell": {"a": 5.969, "c": 7.325}, "sites": [["Ba", "1a", 0, 0, 0], ["Ba", "2d", "1/3", "2/3", 0.3382], ["In", "1b", 0, 0, 0.5], ["Zr", "2d", "1/3", "2/3", 0.8329], ["O", "3e", 0.5, 0, 0], ["O", "6i", 0.1695, 0.8305, 0.6709]], "relaxed_in": "r²SCAN", "starting_structure": "a calculated one from the Alexandria database"}, "values": {"plasma_frequency_eV": 1.44, "rms_fermi_velocity_1e5_m_per_s": 1.58, "resistivity_times_mean_free_path_1e-16_ohm_m2": 40.1, "lowest_plasma_frequency_eV": 1.36, "highest_plasma_frequency_eV": 1.48, "resistivity_times_mean_free_path_along_best_axis_1e-16_ohm_m2": 38.8, "resistivity_times_mean_free_path_along_worst_axis_1e-16_ohm_m2": 42.8, "spin_polarisation_of_current_percent": -99}, "ground_state": {"method": "r²SCAN", "program": "dft", "energy_above_hull_meV_per_atom": 45, "magnetic_order": "ferromagnetic", "kind_of_order_is_decided_in_this_method": false}, "notes_on_the_results": {"notes": ["The plasma frequency is 1.48 eV in the ab plane and 1.36 along c, with a root mean square of 1.44.", "The resistivity times λ is 38.8 × 10⁻¹⁶ Ω m² in the ab plane and 42.8 along c, with a harmonic mean of 40.1.", "The mean plasma frequency is 0.07 eV for the majority spin and 1.44 eV for the minority spin, which add in squares. In these sums the two spins have 0.00 and 0.48 states per eV and atom. With one relaxation time, the current's spin polarisation is 99%, in favour of the minority spin.", "The remaining notes are on the crystal's structure and ground state.", "The magnetic order is undecided, since the lowest states are too close to rank with confidence.", "The ground state's Fermi level lies about 0.2 eV below a gap of about 4.6 eV, with 1 hole between them for every 15 atoms. The crystal's carriers and moments are those of holes in its anions' p bands. A functional without exact exchange spreads such holes too far, and so can a hybrid on the same symmetric structure. A real crystal would probably trap them, on single anions or in bonds between two, and not be a magnetic metal."]}, "run_times": {"this_property": ["r²SCAN single point with band energies, 8 runs (15 atoms, 525 k-points, spin-polarised): from 20 s (bands at 55 k-points) to 39 s (bands at 320 k-points) on 16 vCPUs (AMD EPYC), summing to 4.1 min.", "BoltzTraP2, band interpolation and Boltzmann transport, 4 runs (15 atoms): from 4 s (15 bands, 55 irreducible k-points) to 7 s (16 bands, 724 irreducible k-points) on 4 vCPUs (Intel Xeon), summing to 20 s.", "Together these used 67 vCPU-minutes."]}}